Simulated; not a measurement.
{"step": "Ni(CH3C(O)CC(CH3)O)* → Ni* + CH3C(O)CC(CH3)O*", "face": "NiAl(110)", "about": "Part of a network of reactions for the thermal atomic layer deposition of NiAl on itself. The slab was cut from the crystal at rev-vdW-DF2's lattice (a = 2.881 Å), and is 6.2 Å thick, with its lowest 50% of atoms held and Al and Ni outermost. In rev-vdW-DF2 it had the lowest surface energy of 8 endings of 5 low-index faces that aren't polar, each in its smallest cell, at chemical potentials midway between those of the film's equilibria with its two neighbouring solids. In rev-vdW-DF2's tests of this slab with Cl, CO and an adatom, a finer k-mesh than the energies' moved an energy of adsorption by up to 0.02 eV (1.2%), a wider cell (where the site was the same) by 0.01 eV (1.1%), and more held layers by 0.04 eV (2.9%), where the percentages are of those energies' mean size.", "method": "Plane-wave PAW DFT in our DFT code. rev-vdW-DF2 made the structures and vibrations, from starts that learned potentials proposed, and r²SCAN+rVV10, optB88-vdW and RPBE are single points on those structures. optB88-vdW is close kin to rev-vdW-DF2, so their agreement shows little, and RPBE has no dispersion, so it binds large fragments too weakly. A star marks what is adsorbed. Each fragment is alone in its cell on a clean face, where a film that grows is crowded and rough. Energies are electronic, with no zero-point energy unless they say so. The slab is Al32Ni32, with its lowest 32 atoms held, in a cell of 0.94 nm² by 25 Å, with a dipole correction. Its k-mesh is 2×2 shifted for structures and 3×3 for energies, which are extrapolated from a Gaussian smearing of 0.2 eV. Each energy had a search for lower electronic states. rev-vdW-DF2's also tested for a magnet, and the other methods have spin only where it found one. Wavenumbers are with the slab held still, so by the reduced mass the stretch of a bond to one of its atoms is too low, by up to about half where that atom is much the lighter. Reactants and products are each at their lowest found, and apart, from runs that aren't among those timed here. Atoms count as bonded within 1.22 times the sum of their covalent radii plus 0.1 Å, and hollows of different stacking aren't told apart.", "search": "The learned potential PET-MAD began 32 scans, and refined the lowest, which it also tried at 24 other places. Another learned potential climbed from 32 copies of the lowest tops. DFT tried 3 of the lowest paths, and a lower one may exist. Moves between sites and conformers are taken to be faster than the step. One calculator jumped between all these structures, which is the likely cause of any warning on its trajectory's energy.", "known_errors": ["Against 15 barriers of small molecules on Ru, Rh, Ir and NiAl, derived from measurements (three are those of functionals that match molecular beams, one of them RPBE), the mean absolute error was 0.41 eV (46% of the mean size) in rev-vdW-DF2, 0.50 (55%) in r²SCAN+rVV10, 0.35 (39%) in optB88-vdW and 0.16 (18%) in RPBE. On average rev-vdW-DF2 put the 7 from the gas 0.56 eV (77%) too low, the 5 splittings on the surface 0.29 eV (31%) too low and the 3 recombinations 0.28 eV (22%) too high. In rev-vdW-DF2, 29 differences between them of over 0.2 eV (0.87 on average) were 58% off, and 86% had the right sign. So rev-vdW-DF2 missed our pass mark (0.2 eV and 25%, with differences under 50% off and 85% right in sign). RPBE met it. Trends between faces are barely tested. No measured case had a halogen, a precursor or a large ligand, or was on Mo or a silicide.", "In all 26 whole reactions that were checked against tabulated enthalpies (of metal halides, carbonyls and RuO₄), all four methods put the way from the gaseous precursor to the film too far uphill, by a mean 1.6 to 1.9 eV a molecule (47% to 57% of the mean size). Their spread doesn't show this error, and how it's shared among the steps is unknown.", "A random 162 steps were searched again on PET-MAD alone, about three times as hard and from another seed. In rev-vdW-DF2 its top was over 0.1 eV lower (about 14% of a typical barrier) in 24, and that much higher in 11. Only 10 of the lower ones were converged saddles that lead to the products, and those were at most 0.5 eV lower.", "As a test of the program alone, VASP made r²SCAN+rVV10 single points on the same structures for 1099 steps of smaller fragments without spin. Its barriers differed from our DFT code's by a mean 0.004 eV (0.6% of their mean size), and by at most 0.03."], "outcome": "In DFT a rough band between a minimum of the reactants and one of the products showed no saddle above both, so the top is the highest minimum on it.", "top_above_the_reactants_eV": {"rev-vdW-DF2": 0.39, "r²SCAN+rVV10": 0.47, "optB88-vdW": 0.36, "RPBE": 0.43, "range": "0.11 eV, 27% of their mean size (0.11 eV without RPBE)"}, "reaction_energy_eV": {"rev-vdW-DF2": 0.24, "r²SCAN+rVV10": 0.36, "optB88-vdW": 0.17, "RPBE": 0.09, "range": "0.27 eV, 126% of their mean size (0.19 eV without RPBE)", "signs": "agree"}, "rates": {"about": "By transition-state theory, at kT/h over the highest in free energy of the top and the two sides, with no tunnelling, diffusion or count of equivalent paths. Where two fragments meet, a constant is per site, and is to be multiplied by both coverages. The adsorbate's atoms vibrate harmonically on a rigid slab, with imaginary modes and those under 50 cm⁻¹ raised to that, which understates the entropy of what is loosely bound.", "°C": [200, 300, 400], "forward": {"rev-vdW-DF2_zero_point_change_to_the_top_eV": 0.0, "rev-vdW-DF2_prefactor_over_the_top_at_300_°C_per_s": "3.8e+13", "log10_rate_constant_per_s": {"rev-vdW-DF2": [9.3, 10.2, 10.8], "r²SCAN+rVV10": [8.5, 9.5, 10.2], "optB88-vdW": [9.7, 10.4, 11.0], "RPBE": [9.0, 9.8, 10.5], "range": [1.2, 0.9, 0.8], "range_without_RPBE": [1.2, 0.9, 0.8]}}, "backward": {"rev-vdW-DF2_zero_point_change_to_the_top_eV": -0.01, "rev-vdW-DF2_prefactor_over_the_top_at_300_°C_per_s": "1.3e+13", "log10_rate_constant_per_s": {"rev-vdW-DF2": [11.6, 11.9, 12.2], "r²SCAN+rVV10": [12.0, 12.3, 12.5], "optB88-vdW": [11.2, 11.6, 11.9], "RPBE": [9.6, 10.3, 10.8], "range": [2.4, 2.0, 1.7], "range_without_RPBE": [0.8, 0.7, 0.6]}}}, "in_rev-vdW-DF2": {"apart": {"Ni(CH3C(O)CC(CH3)O)*": "Ni to 2 Al and 2 Ni; O to 1 Al (×2); C to 1 Ni", "Ni*": "Ni to 2 Al and 2 Ni", "CH3C(O)CC(CH3)O*": "O to 1 Al (×2); C to 1 Ni"}, "along_the_path": {"before": {"eV_against_the_top_on_the_structures_mesh": -0.38, "parting_Ni1–C8_Å": 2.01, "bonded": "Ni to 2 Al and 2 Ni; O to 1 Al (×2); C to 1 Ni"}, "top": {"eV_against_the_top_on_the_structures_mesh": 0.0, "parting_Ni1–C8_Å": 3.01, "bonded": "Ni to 2 Al and 2 Ni; O to 1 Al (×2); C to 2 Ni"}, "after": {"eV_against_the_top_on_the_structures_mesh": 0.0, "parting_Ni1–C8_Å": 3.01, "bonded": "Ni to 2 Al and 2 Ni; O to 1 Al (×2); C to 2 Ni"}}, "at_the_top": {"bonds_to_the_slab_Å": {"Ni1–Ni(s)": [2.29, 2.31], "Ni1–Al(s)": [2.42, 2.42], "O7–Al(s)": [1.85], "C8–Ni(s)": [2.06, 2.22], "O14–Al(s)": [1.86]}, "own_bonds_Å": {"C2–C6": 1.5, "C6–O7": 1.29, "C6–C8": 1.42, "C8–C9": 1.43, "C9–C10": 1.5, "C9–O14": 1.29}, "bader_charge_e": -2.01, "bader_charges_e": {"Ni1": -0.67, "C2": 0.02, "C6": 0.7, "O7": -1.31, "C8": -0.33, "C9": 0.71, "C10": 0.01, "O14": -1.31}, "work_function_eV": {"clean": 4.89, "with_it": 3.77}, "d_band_centre_of_the_bonded_atoms_when_clean_eV": -1.53, "largest_move_of_a_slab_atom_Å": 0.45, "wavenumbers_cm-1": "46 62 96 127 128 133 158 160 190 192 195 269 281 284 408 512 532 554 597 635 801 956 988 991 1004 1008 1272 1319 1340 1343 1367 1390 1411 1432 1434 1451 2944 2946 2999 3005 3067 3074", "structure_Å": "Ni1 0.00 0.00 1.41; C2 1.47 4.13 3.68; H3 2.47 3.84 4.01; H4 0.74 3.93 4.49; H5 1.45 5.21 3.50; C6 1.02 3.45 2.41; O7 -0.06 3.95 1.91; C8 1.74 2.44 1.73; C9 2.59 1.57 2.48; C10 2.43 1.24 3.94; H11 3.27 1.66 4.51; H12 2.48 0.15 4.05; H13 1.49 1.60 4.37; O14 3.54 0.92 1.90; Al(s) -1.61 1.16 0.02; Al(s) 1.61 -1.14 0.01; Ni(s) 1.02 1.54 0.02; Ni(s) -0.96 -1.36 -0.16; Al(s) -0.19 3.67 0.08; Ni(s) 2.53 3.52 -0.05; Al(s) 3.52 1.12 0.06"}}, "run_times": ["a search for a fragment's poses with the learned potential PET-MAD (78 atoms): 461 s on 16 vCPUs (AMD EPYC).", "a search for a step's saddles with the learned potential PET-MAD (78 atoms): 808 s on 16 vCPUs (AMD EPYC).", "rev-vdW-DF2 search for a saddle and its ends in our DFT code, with the learned potential PET-MAD choosing the steps, 2 runs (78 atoms): 327 to 940 s each on 16 vCPUs (AMD EPYC).", "rev-vdW-DF2 relaxation of a slab in our DFT code (64 atoms): 23 s on 16 vCPUs (AMD EPYC).", "rev-vdW-DF2 single point on a slab in our DFT code, with a search for lower electronic states, 3 runs (64 to 78 atoms): 12 to 213 s each on 16 vCPUs (AMD EPYC).", "r²SCAN+rVV10 single point on a slab in our DFT code, with a search for lower electronic states, 2 runs (64 to 78 atoms): 68 to 143 s each on 16 vCPUs (AMD EPYC).", "optB88-vdW single point on a slab in our DFT code, with a search for lower electronic states, 2 runs (64 to 78 atoms): 25 to 33 s each on 16 vCPUs (AMD EPYC).", "RPBE single point on a slab in our DFT code, with a search for lower electronic states, 2 runs (64 to 78 atoms): 17 to 28 s each on 16 vCPUs (AMD EPYC).", "searches for saddles and their ends with a learned potential, and not DFT (78 atoms): 26 s on one shared H100.", "rev-vdW-DF2 force constants of an adsorbate by finite differences in our DFT code, 3 runs (78 atoms): 291 to 320 s each on 16 vCPUs (AMD EPYC)."]}